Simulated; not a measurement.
{"formula": "C24H32Cl2N8O2Pt", "space_group": "P-1", "property": "orbital make-up of the electronic states", "method": {"name": "r²SCAN+rVV10, with Löwdin's projections of the states", "program": "our DFT code", "known_error": "In our tests on 61 crystals, our DFT code and VASP agreed within 0.05 eV on a centre and 1 point on a share nine times in ten, but another choice of orbitals often changes a share by 10 to 60% of itself, and typically moves a centre by 0.1 eV, or by 0.3 for an early metal's d and 0.7 for a metal's p."}, "notes": ["Our DFT code projects the states on free atoms' orbitals, made orthogonal by Löwdin's method, and our own script averages over energy, so counts and shares are approximate.", "A shell's centre is the mean energy of the middle 80% of its filled states, over all its element's atoms, and its marks are the means around their 10% and 90% points. Its count includes its share of the bonds, so a formally empty shell has one too.", "Energies are from the valence-band top, and states are counted down to −12 eV. A shell may have gaps between its marks, so its centre is a mean and needn't be a level. Weight in a distant band can pull a mark far out, and the centre too.", "The shares of the highest filled and the lowest empty state are means over any states that are degenerate with them. Those within 0.3 eV can differ, since a flatter band nearby can outweigh that state.", "The rest of the states lies in shells that aren't named, such as most elements' outer s, or in no orbital, as between the atoms. Most metals' empty p shells aren't projected on, so their neighbours' counts and shares take in part of that weight.", "These states are calculated without spin–orbit coupling, which would split Pt 5d.", "The remaining notes are on the crystal's structure and ground state.", "In a crystal of molecules, the gap in r²SCAN+rVV10 was typically 35 to 45% narrower than by G₀W₀ in our tests.", "With spin–orbit coupling a gap in r²SCAN+rVV10 is usually too narrow, so it needn't be nearer the real one than the gap without."], "caution": "Some of these results are doubtful; see the notes after them.", "structure": {"cell": {"a": 7.989, "b": 8.459, "c": 10.524, "alpha": 96.96, "beta": 103.78, "gamma": 99.81}, "sites": [["N", "2i", 0.1513, 0.864, 0.099], ["N", "2i", 0.299, 0.261, 0.3229], ["N", "2i", 0.3415, 0.7169, 0.2635], ["N", "2i", 0.3512, 0.3119, 0.4524], ["H", "2i", 0.0056, 0.9483, 0.6601], ["H", "2i", 0.046, 0.4283, 0.1363], ["H", "2i", 0.0772, 0.3093, 0.4998], ["H", "2i", 0.0703, 0.5322, 0.7424], ["H", "2i", 0.1206, 0.4571, 0.8936], ["H", "2i", 0.153, 0.5771, 0.4202], ["H", "2i", 0.1688, 0.8718, 0.1988], ["H", "2i", 0.1831, 0.8181, 0.86], ["H", "2i", 0.1946, 0.3021, 0.2744], ["H", "2i", 0.3179, 0.0905, 0.7415], ["H", "2i", 0.3492, 0.704, 0.8981], ["H", "2i", 0.328, 0.3499, 0.7645], ["H", "2i", 0.3392, 0.4861, 0.6495], ["H", "2i", 0.382, 0.2299, 0.2689], ["H", "2i", 0.4982, 0.5229, 0.8073], ["H", "2i", 0.4562, 0.0131, 0.348], ["Pt", "1a", 0, 0, 0], ["C", "2i", 0.0596, 0.7536, 0.5346], ["C", "2i", 0.0825, 0.5597, 0.8486], ["C", "2i", 0.1059, 0.8992, 0.6243], ["C", "2i", 0.188, 0.6907, 0.4892], ["C", "2i", 0.2194, 0.7177, 0.9086], ["C", "2i", 0.2319, 0.7621, 0.0517], ["C", "2i", 0.2809, 0.9803, 0.6685], ["C", "2i", 0.3642, 0.7733, 0.5305], ["C", "2i", 0.4092, 0.9186, 0.6211], ["C", "2i", 0.4167, 0.4304, 0.7241], ["C", "2i", 0.4682, 0.6621, 0.3338], ["C", "2i", 0.4977, 0.7061, 0.4772], ["O", "2i", 0.3331, 0.6783, 0.1262], ["Cl", "2i", 0.2495, 0.1861, 1.001]], "relaxed_in": "r²SCAN+rVV10", "starting_structure": "a measured one from the Crystallography Open Database"}, "values": {"filled_shells": {"N 2p": {"electrons_per_atom": 3.5, "centre_eV": -5.27, "lower_mark_eV": -9.7, "upper_mark_eV": -1.2}, "H 1s": {"electrons_per_atom": 0.6, "centre_eV": -5.93, "lower_mark_eV": -10.1, "upper_mark_eV": -3.4}, "Pt 5d": {"electrons_per_atom": 8.5, "centre_eV": -1.63, "lower_mark_eV": -5.2, "upper_mark_eV": -0.1}, "C 2p": {"electrons_per_atom": 2.8, "centre_eV": -5.18, "lower_mark_eV": -9.3, "upper_mark_eV": -1.7}, "O 2p": {"electrons_per_atom": 4.0, "centre_eV": -5.88, "lower_mark_eV": -9.4, "upper_mark_eV": -2.0}, "Cl 3p": {"electrons_per_atom": 5.5, "centre_eV": -2.3, "lower_mark_eV": -4.5, "upper_mark_eV": -0.5}}, "shares_within_0.3_eV_of_the_valence_band_top_percent": {"Pt 5d": 36, "Cl 3p": 23, "N 2p": 22, "C 2p": 14, "O 2p": 3, "the rest": 2}, "shares_within_0.3_eV_of_the_conduction_band_bottom_percent": {"N 2p": 58, "C 2p": 34, "H 1s": 3, "the rest": 5}, "shares_of_the_highest_filled_state_percent": {"Pt 5d": 38, "Cl 3p": 26, "N 2p": 19, "C 2p": 11, "O 2p": 3, "the rest": 1}, "shares_of_the_lowest_empty_state_percent": {"N 2p": 57, "C 2p": 35, "H 1s": 2, "the rest": 6}}, "ground_state": {"method": "r²SCAN+rVV10", "program": "our DFT code", "energy_above_hull_meV_per_atom": 264, "magnetic_order": "none"}, "notes_on_the_results": {"notes": ["What a shell has below the lowest energy that is counted, as in the 2s bands of N, O and F, is left out, so its count can be short. That limit may run through a band here, so the marks and centres of H 1s may depend on it."]}, "run_times": {"this_property": ["Our DFT code, r²SCAN+rVV10 single point with density of states (69 atoms, 36 k-points, 336-point k-mesh for the density of states): 2.9 min on 16 vCPUs (AMD EPYC)."]}}